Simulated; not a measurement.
{"formula": "Sr5Ti2N6", "space_group": "C2/c", "property": "point defect", "of": {"defect": "O on N's site", "site": ["N", "8f", 0.0555, 0.4847, 0.3761]}, "method": {"name": "HSE06 supercell at one k-point, with the atoms held where r²SCAN left them after a search in PBEsol, and corrected for its size", "program": "VASP 6.6.1, with our DFT code for the band gap and the permittivities, and pydefect 0.10.1 for the correction"}, "notes": ["Charges from +1 to −1 were calculated, in a supercell of 78 atoms whose images lie 10.6 Å apart. There, at one mean-value k-point, away from Γ, VASP relaxed twelve defect structures with PBEsol, and then, with r²SCAN, the best at each charge that the defect held. A relaxation stops, often at its first step in the second functional, once it is predicted to gain under 4 meV more in the first or 8 meV in the second, and that gain is counted. One that runs out of steps may have up to 50 meV left. The size correction (after Kumagai and Oba) uses a static permittivity of 15.0 to 19.2 by axis. Of three sites it is on the one that is lowest at a charge of +1, by 0.17 and 0.46 eV in PBEsol. Its other charges were started only there, and on another site its levels may differ.", "Only the nearest neighbours are listed, so longer bonds may be left out.", "The remaining notes are on the crystal's structure and ground state.", "The gap in r²SCAN is typically 20 to 30% too narrow, by our tests."], "caution": "Some of these results are doubtful; see the notes after them.", "structure": {"cell": {"a": 10.581, "b": 6.826, "c": 13.593, "beta": 101.83}, "sites": [["Sr", "4e", 0, 0.1426, 0.25], ["Sr", "8f", 0.0402, 0.2371, 0.0012], ["Sr", "8f", 0.1559, 0.3812, 0.7213], ["Ti", "8f", 0.224, 0.3905, 0.4285], ["N", "8f", 0.0555, 0.4847, 0.3761], ["N", "8f", 0.1479, 0.0261, 0.6444], ["N", "8f", 0.2121, 0.1044, 0.4266]], "relaxed_in": "r²SCAN", "starting_structure": "a calculated one from the Materials Project"}, "values": {"host_band_gap_eV": 2.59, "stable_charges": [1, 0], "further_charges_may_be_stable": true, "transition_levels": [{"charges": "+1/0", "above_valence_band_eV": null, "below_conduction_band_eV": null}]}, "ground_state": {"method": "r²SCAN", "program": "our DFT code", "energy_above_hull_meV_per_atom": 35, "magnetic_order": "none"}, "notes_on_the_results": {"notes": ["VASP then ran HSE06 on three of the defect's structures and on the perfect cell, with the atoms held. Those are the states that were stable in r²SCAN or might become so, and the hybrid hasn't tested any other charge. The valence-band top is the perfect cell's highest level, moved by r²SCAN's step from its k-point to the true top, and the gap of 2.6 eV is HSE06's by our DFT code.", "As the Fermi level rises through the gap, the defect's charge goes from +1 to 0. (+1/0) isn't settled: at a charge of 0, the study in r²SCAN, with self-interaction taken out, traps its electron, and the hybrid binds it less than that study does, and by under 0.6 eV if at all, on a structure from that study. It isn't known whether the defect can turn negative.", "Counting from the valence-band top, the study from r²SCAN's energies, in the same gap, has (+1/0) at 2.21 eV. That study's energy at a charge of 0 isn't plain r²SCAN's, whose self-interaction tends to spread a carrier. The trapped electron's energy is taken from its orbital, as calculated in the same structure without that carrier.", "At a charge of +1, it has 1 Ti at 1.91 Å and 2 Sr at 2.48 to 2.55 Å, where N had 1 Ti at 1.89 Å and 2 Sr at 2.53 to 2.58 Å.", "With self-interaction taken out, the study in r²SCAN traps an electron 0.38 eV from the conduction-band bottom, at a charge of 0. Methods can differ by half an eV or more on such a carrier, even on one structure.", "At a charge of −1 the extra electrons spread widely from each of the search's usual starting structures that settled in PBEsol, whose conduction band lies too low. So three distorted starting structures were relaxed again at a k-point where that band lies 0.17 eV higher. None gave a settled structure with those electrons localised in the gap. A DX centre isn't ruled out.", "These further numbers aren't settled. A state at a charge of 0 isn't counted, since a carrier is bound less than in r²SCAN with its self-interaction taken out. If it is counted, then by HSE06's own states, at +1 and 0, (+1/0) lies 0.02 eV below the conduction-band bottom.", "No starting structure put a second electron into the first one's distortion, so a state with two may lie lower than any here, which would deepen its level or add one.", "HSE06 often makes so wide a gap too narrow, by a few tenths of an eV or, in the widest, by over 2 eV, so levels may lie further from one edge or both than is given, and one just inside the true gap may be missed.", "The remaining notes are on the crystal's structure and ground state.", "The crystal lies 35 meV per atom above another structure of this formula, one built by analogy with a form of Ba₅Ti₂N₆, in space group P-1."], "on_the_method": {"known_error": "Twenty donors' levels were 0.13 eV from measured ones on average, but the eight deeper than 0.1 eV were 0.3 off and the worst 1.2."}}, "run_times": {"this_property": ["Our DFT code, r²SCAN single point (26 atoms, 24 k-points): 22 s on 4 vCPUs (Intel Xeon).", "Our DFT code, HSE06 single point with band energies (26 atoms, 30 k-points, bands at 1 k-point): 3.3 min on 32 vCPUs (Intel Xeon).", "Our DFT code, r²SCAN single point with band energies (26 atoms, 42 k-points, bands at 4 k-points): 16 s on 16 vCPUs (Intel Xeon).", "Our DFT code, r²SCAN DFPT Γ-point phonons, permittivity and Born charges with their ground state (26 atoms, 32 k-points, further k-points of its own for the field's response): 3.8 min on 16 vCPUs (Intel Xeon).", "pydefect, finite-size charge corrections, 16 runs: 2 to 5 s each on 4 vCPUs, summing to 40 s.", "Its runs, timed or not, include those on the perfect crystal, and the semilocal search for the defect's structures."]}}